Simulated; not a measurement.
{"formula": "Al5C3N", "space_group": "P6_3/mmc", "property": "spontaneous polarisation and its reversal", "method": {"name": "the symmetry of the structure as r²SCAN relaxed it, within 0.03 Å", "program": "dft", "known_error": "A shallow polar well can be lost in this method, as that of SbSI, a real ferroelectric, was in our tests."}, "notes": ["The remaining notes are on the crystal's structure and ground state.", "A measured crystal that otherwise matches it is reported with a distortion to a lower symmetry, which the calculated one lacks.", "The gap in r²SCAN is typically 20 to 30% too narrow, by our tests."], "values": {"spontaneous_polarisation_μC_per_cm2": 0}, "structure": {"cell": {"a": 3.328, "c": 20.804}, "sites": [["Al", "2c", "1/3", "2/3", 0.25], ["Al", "4e", 0, 0, 0.1541], ["Al", "4f", "1/3", "2/3", 0.0479], ["C", "2a", 0, 0, 0], ["C", "4f", "1/3", "2/3", 0.1401], ["N", "2b", 0, 0, 0.25]], "relaxed_in": "r²SCAN", "starting_structure": "a measured one from the Crystallography Open Database"}, "ground_state": {"method": "r²SCAN", "program": "dft", "energy_above_hull_meV_per_atom": 46, "magnetic_order": "none"}, "notes_on_the_results": {"notes": ["The polar starting structure relaxes into one that isn't polar, and so has nothing to reverse.", "The remaining notes are on the crystal's structure and ground state.", "The crystal's relaxation began in space group P6_3mc with 18 atoms in the primitive cell, and ended within 0.03 Å of the higher symmetry of space group P6_3/mmc."]}}